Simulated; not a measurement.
{"title": "The residual resistivity of CoSi2 (fluorite) with Ir on sites of Co, 12.1 for each 100 of all its sites, which is 36% of its Co sites", "composition, at.%": {"Co": 21.3, "Si": 66.7, "Ir": 12.1}, "the perfect crystal": "CoSi2 (fluorite), Fm-3m (225)", "series": ["The residual resistivity of CoSi2 (fluorite) with Ir on sites of Co", "The residual resistivity of CoSi2 (fluorite) with defects, about 12 for each 100 of all the crystal's sites", "The residual resistivity of silicides with Ir on sites of the other element, about 12 for each 100 of all the crystal's sites"], "method": "The Kubo–Greenwood formula, summed by our own script on the levels and velocities of plane-wave PAW DFT in VASP 6.6.1, in r²SCAN, PBEsol and LDA, all on structures that PBEsol relaxed at 400 eV on 2×2×2 k-points. Each method has one self-consistent run on each cell, on 8 other inequivalent k-points, at 400 eV, with a Gaussian smearing of 0.1 eV and the PBE PAW datasets Si, Co and Ir. These cells have no spin, since PBEsol, begun with parallel moments, had kept none over 0.15 μB by the end of its relaxation, though its iterations can lose weak ones. A periodic cell conducts perfectly by itself, so each one's conductivity, as a mean over directions, was summed with an added scattering rate η of 0.1 to 0.5 eV (a Lorentzian's half width), and fitted to 1/(ρ + aη) + cη. The result is the cells' mean ρ, and the extrapolation is our own. The atoms are at rest, so it leaves out phonons, as well as grain boundaries, surfaces, spin–orbit coupling and localisation beyond the cell.", "structures found by": "Three supercells of different shapes each had 69 Co and 138 Si sites. In each, 25 random Co atoms were replaced by Ir. Each cell was shaken and relaxed on the learned potential PET-MAD, and PBEsol then relaxed its atoms and its cell. The disorder is frozen in, and wasn't annealed. We didn't calculate whether the crystal would hold so much, or would hold it in this form, so a real film may instead have other defects, clusters or a second phase.", "our tests": "We compared about 680 of our results with about 3 defects for each 100 sites, in PBEsol, with the dilute limit by another method and program, which they needn't match exactly. In hosts with ample carriers, about 530 defects with no spin gave a median of 0.99 times that limit, with four fifths between 0.78 and 1.22 times, and all between 0.3 and 2.5. Another 70 weak scatterers, whose limit is under 5 µΩ·cm, gave 0.8 to 2.3 times, and 34 that were run with spin 0.2 to 1.9. In semimetals and other hosts with few carriers, 46 gave 0.1 to 3.3 times. That leaves out the cases that we call unresolved and ten whose guests lay in another place, and no larger amount was compared. The functionals share these errors, so their spread is no bound on them.", "lab check": "This method narrowly passed its lab check on crystals. r²SCAN (or PBEsol, for three with moments) was off by a factor of 1.32 on average, where our limit for passing is 1.35, against the measured residual resistivities of 21 crystals with 2 to 26% of vacancies or solutes. It gave 0.6 to 1.3 times the measured value, but 3.5 times for one nitride whose perfect crystal is unstable. It put in the right order all ten pairs that differ only in amount, and whose measured values differ by over 20%. None had interstitials or exchanged atoms, and none was of NiAl, TiN, Ru, Mo, Rh or Ir.", "doubts": ["Some of these results are doubtful; see the notes after them."], "results": {"r²SCAN": {"the residual resistivity, in µΩ·cm": 45.8, "the same from each cell alone, µΩ·cm": [35.9, 49.7, 51.6], "the same from η of 0.2 to 0.6 eV, µΩ·cm": 49.0, "the same for the perfect crystal, which should give zero, µΩ·cm": 0.3, "states at the Fermi level, per eV and atom": 0.27, "the perfect crystal's states there": 0.31}, "PBEsol": {"the residual resistivity, in µΩ·cm": 44.7, "the same from each cell alone, µΩ·cm": [36.3, 48.8, 49.1], "the same from η of 0.2 to 0.6 eV, µΩ·cm": 48.0, "the same for the perfect crystal, which should give zero, µΩ·cm": 0.4, "states at the Fermi level, per eV and atom": 0.31, "the perfect crystal's states there": 0.34}, "LDA": {"the residual resistivity, in µΩ·cm": 44.4, "the same from each cell alone, µΩ·cm": [37.0, 48.3, 48.0], "the same from η of 0.2 to 0.6 eV, µΩ·cm": 47.7, "the same for the perfect crystal, which should give zero, µΩ·cm": 0.4, "states at the Fermi level, per eV and atom": 0.32, "the perfect crystal's states there": 0.34}}, "the methods' range, as % of their mean": 3, "the resistivity over the number of defects for each 100 of all the sites, µΩ·cm": {"r²SCAN": 3.8, "PBEsol": 3.7, "LDA": 3.7}, "each element's rough share of the states at the Fermi level within the atoms' spheres, in r²SCAN, %": {"Co": 52, "Si": 24, "Ir": 24}, "the relaxed cells, in PBEsol": {"density, g/cm³": 6.74, "the perfect crystal's density, g/cm³": 5.09, "swelling over the perfect crystal with as many sites, % by volume (unsure by 0.5 points or more)": 7.2, "the largest principal strain of any cell against the perfect crystal, at equal volumes, % (unsure by up to 2 points)": 3.3, "rms move of the atoms from their sites, Å": 0.18, "shortest and typical distance from an atom of the first element to the nearest of the second, Å": {"Ir–Ir": [3.1, 3.65], "Ir–Co": [3.21, 3.78], "Ir–Si": [2.38, 2.4], "Co–Co": [3.6, 3.73], "Co–Si": [2.2, 2.27], "Si–Si": [2.41, 2.56]}}, "the first cell": {"vectors, Å": [[5.478, -8.234, 8.161], [-10.935, -8.154, -2.654], [8.209, -8.117, -10.754]], "atoms, Å": [["Si", 1.4, -14.98, -9.36], ["Si", 4.15, -12.09, -6.57], ["Si", 4.08, -12.28, -9.39], ["Si", 6.91, -9.44, -6.63], ["Si", 6.87, -9.56, -9.45], ["Si", -1.23, -15.03, -9.33], ["Si", 1.4, -17.7, -6.68], ["Si", 4.11, -15.14, -3.9], ["Si", 4.1, -15.13, -6.62], ["Si", 6.62, -12.22, -3.98], ["Si", 6.78, -11.89, -6.69], ["Si", -1.25, -17.65, -6.69], ["Si", -1.31, -17.65, -9.37], ["Si", 1.36, -15.01, -6.7], ["Si", 4.1, -17.78, -3.94], ["Si", 6.72, -14.96, -1.27], ["Si", 6.65, -15.04, -3.93], ["Si", 9.6, -12.35, -1.26], ["Si", 9.61, -12.23, -4.15], ["Si", 1.41, -17.76, -3.99], ["Si", 6.73, -17.65, -1.26], ["Si", 3.9, -6.74, -6.75], ["Si", 9.4, -15.01, -1.32], ["Si", 1.39, -20.43, -1.36], ["Si", 1.41, -20.41, -4.04], ["Si", 4.18, -17.7, -1.3], ["Si", -1.21, -12.27, -9.38], ["Si", 1.24, -9.39, -6.65], ["Si", -1.22, -15.03, -6.69], ["Si", 1.39, -12.03, -3.96], ["Si", 1.28, -12.25, -6.63], ["Si", 4.06, -9.4, -4.0], ["Si", 4.07, -9.43, -6.58], ["Si", -4.04, -15.05, -6.66], ["Si", -3.9, -15.02, -9.31], ["Si", -1.21, -12.24, -6.67], ["Si", 1.43, -15.15, -3.93], ["Si", 4.08, -12.15, -1.36], ["Si", 4.13, -12.06, -3.91], ["Si", 6.71, -9.53, -1.32], ["Si", 6.85, -9.42, -4.02], ["Si", -1.16, -15.02, -3.97], ["Si", 1.35, -17.78, -1.3], ["Si", 3.99, -15.07, 1.42], ["Si", 4.1, -15.07, -1.32], ["Si", 6.8, -12.24, 1.27], ["Si", 6.72, -12.32, -1.28], ["Si", -1.18, -17.77, -1.29], ["Si", -1.18, -17.73, -3.99], ["Si", 1.39, -15.28, -1.26], ["Si", 6.84, -15.01, 1.37], ["Si", -6.73, -12.14, -6.6], ["Si", 9.58, -12.32, 1.25], ["Si", -4.12, -9.48, -6.61], ["Si", -4.11, -12.2, -6.59], ["Si", -1.45, -9.53, -4.02], ["Si", -1.32, -9.41, -6.61], ["Si", 1.39, -6.77, -4.06], ["Si", -1.29, -12.12, -3.89], ["Si", 1.51, -9.38, -1.25], ["Si", 1.4, -9.47, -4.04], ["Si", 4.23, -6.82, -1.24], ["Si", 4.1, -6.88, -4.01], ["Si", -4.08, -12.19, -3.89], ["Si", -1.29, -15.01, -1.11], ["Si", 1.37, -12.23, 1.59], ["Si", 1.41, -11.91, -1.27], ["Si", 4.19, -9.53, 1.43], ["Si", 4.14, -9.46, -1.31], ["Si", -4.08, -14.9, -1.19], ["Si", -4.17, -14.97, -3.95], ["Si", -1.4, -12.17, -1.19], ["Si", 1.32, -15.07, 1.52], ["Si", 4.0, -12.25, 4.26], ["Si", 4.05, -12.16, 1.35], ["Si", 6.86, -9.45, 4.14], ["Si", 6.74, -9.58, 1.37], ["Si", -1.29, -15.0, 1.45], ["Si", 1.33, -4.01, -3.96], ["Si", -6.74, -9.53, -3.97], ["Si", -1.21, -17.75, 1.54], ["Si", -4.13, -6.77, -3.98], ["Si", -4.05, -9.51, -3.95], ["Si", -1.53, -6.7, -1.24], ["Si", -1.54, -6.73, -3.99], ["Si", 1.36, -4.06, -1.16], ["Si", -4.02, -12.26, -1.25], ["Si", -1.77, -9.5, 1.39], ["Si", -1.54, -9.46, -1.24], ["Si", 1.32, -6.85, 1.28], ["Si", 1.39, -6.77, -1.17], ["Si", -6.7, -12.19, -1.31], ["Si", -6.67, -12.18, -3.87], ["Si", -4.12, -9.51, -1.31], ["Si", -1.39, -12.32, 1.53], ["Si", 1.36, -9.73, 4.16], ["Si", 1.74, -9.52, 1.43], ["Si", 4.12, -6.9, 3.99], ["Si", 4.26, -6.83, 1.36], ["Si", -4.02, -12.2, 1.32], ["Si", -1.22, -15.09, 4.11], ["Si", -4.17, -4.1, -1.28], ["Si", 1.38, -12.3, 4.16], ["Si", 3.85, -9.62, 6.97], ["Si", 4.14, -9.51, 4.05], ["Si", -4.01, -15.21, 4.09], ["Si", -3.89, -15.09, 1.38], ["Si", -1.34, -12.28, 4.09], ["Si", -9.23, -9.51, -3.97], ["Si", -6.75, -6.9, -1.24], ["Si", -6.75, -9.54, -1.28], ["Si", 4.01, -14.95, -9.34], ["Si", -4.16, -6.77, -1.33], ["Si", 6.85, -12.12, -9.39], ["Si", -1.49, -4.11, -1.23], ["Si", -9.48, -9.6, -1.28], ["Si", -4.18, -9.55, 1.43], ["Si", 6.73, -15.29, -6.63], ["Si", -1.4, -6.85, 1.29], ["Si", 9.53, -12.08, -6.73], ["Si", 1.29, -3.99, 1.33], ["Si", 1.4, -17.68, -9.37], ["Si", 4.13, -20.33, -6.6], ["Si", 6.8, -17.77, -3.94], ["Si", -1.44, -9.74, 4.2], ["Si", 9.23, -15.02, -3.95], ["Si", 1.26, -6.86, 3.98], ["Si", 1.4, -20.3, -6.72], ["Si", -6.76, -12.16, 1.37], ["Si", 4.05, -17.72, -6.66], ["Si", 6.92, -20.42, -3.84], ["Si", 3.98, -9.43, -9.5], ["Si", 9.42, -17.77, -3.85], ["Si", 12.45, -15.16, -1.43], ["Si", 12.57, -15.16, -3.96], ["Si", 4.12, -20.28, -3.98], ["Si", -1.29, -15.22, -12.14], ["Si", 1.31, -12.29, -9.43], ["Co", 0.08, -16.36, -10.7], ["Co", 2.73, -13.6, -10.68], ["Co", 5.34, -10.87, -10.67], ["Co", 0.04, -19.02, -8.06], ["Co", 2.73, -16.33, -8.0], ["Co", 8.2, -10.76, -8.06], ["Co", 2.72, -19.05, -5.33], ["Co", 5.42, -16.48, -5.27], ["Co", 5.5, -19.1, -2.59], ["Co", 8.03, -16.34, -2.61], ["Co", -2.61, -16.33, -7.98], ["Co", 0.06, -13.64, -8.02], ["Co", 0.1, -16.37, -5.32], ["Co", 5.45, -10.71, -5.28], ["Co", 0.06, -19.14, -2.68], ["Co", 2.75, -16.48, -2.61], ["Co", 5.35, -13.62, -2.63], ["Co", 5.41, -16.31, 0.11], ["Co", 8.13, -13.63, 0.0], ["Co", 0.0, -10.82, -5.3], ["Co", 2.67, -8.09, -5.37], ["Co", 2.75, -10.71, -2.65], ["Co", 5.48, -8.14, -2.67], ["Co", 0.04, -16.44, 0.13], ["Co", 5.4, -10.89, 0.01], ["Co", -5.39, -10.87, -5.26], ["Co", -2.78, -8.12, -5.32], ["Co", -5.37, -13.58, -2.57], ["Co", -2.71, -10.88, -2.59], ["Co", -2.64, -13.62, 0.11], ["Co", 2.87, -8.12, 0.08], ["Co", -2.56, -16.4, 2.78], ["Co", 0.03, -13.65, 2.81], ["Co", 2.82, -10.92, 2.83], ["Co", 5.53, -8.18, 2.75], ["Co", -8.09, -10.89, -2.59], ["Co", -5.43, -8.18, -2.66], ["Co", -2.82, -5.38, -2.63], ["Co", -5.39, -10.88, 0.04], ["Co", -2.89, -8.1, 0.05], ["Co", -0.07, -5.42, 0.07], ["Co", -2.8, -10.94, 2.79], ["Co", -0.01, -11.0, 5.5], ["Co", 0.1, -0.26, -0.13], ["Ir", 5.57, -13.6, -7.89], ["Ir", 7.96, -13.58, -5.48], ["Ir", 10.96, -13.76, -2.82], ["Ir", -2.61, -13.65, -10.85], ["Ir", 2.66, -10.84, -8.02], ["Ir", 5.46, -8.09, -8.09], ["Ir", 2.78, -13.6, -5.23], ["Ir", 8.21, -10.93, -2.65], ["Ir", -5.44, -13.61, -8.09], ["Ir", -2.68, -10.86, -8.02], ["Ir", -2.63, -13.62, -5.27], ["Ir", -2.68, -16.34, -2.6], ["Ir", 0.17, -13.57, -2.46], ["Ir", 2.58, -13.6, -0.03], ["Ir", 5.4, -13.59, 2.77], ["Ir", 8.23, -10.92, 2.74], ["Ir", -0.06, -8.1, -2.61], ["Ir", 2.78, -5.4, -2.58], ["Ir", -0.02, -10.67, 0.28], ["Ir", 5.46, -10.79, 5.67], ["Ir", -5.36, -13.69, 2.7], ["Ir", -0.03, -8.45, 2.61], ["Ir", 2.7, -5.42, 2.66], ["Ir", -2.7, -13.74, 5.51], ["Ir", 2.62, -8.13, 5.51]]}, "notes_on_the_results": {"doubts": ["A cell changed its shape by 3%, which a film's surroundings might not allow."]}, "run_times": ["relaxations with the learned potential PET-MAD, and not DFT, 4 runs (207 atoms): 48 to 133 s each on 4 vCPUs (AMD EPYC, Intel Xeon).", "PBEsol test for moments, in VASP, 4 runs (207 atoms): 1,986 to 2,500 s each on 32 vCPUs (AMD EPYC).", "PBEsol relaxation, in VASP, 7 runs (207 atoms): 583 to 5,788 s each on 32 vCPUs (AMD EPYC, Intel Xeon).", "r²SCAN single point with optical matrix elements, in VASP, 6 runs (207 atoms): 1,661 to 3,753 s each on 32 vCPUs (AMD EPYC, Intel Xeon).", "PBEsol single point with optical matrix elements, in VASP, 6 runs (207 atoms): 1,045 to 2,581 s each on 32 vCPUs (AMD EPYC, Intel Xeon).", "LDA single point with optical matrix elements, in VASP, 6 runs (207 atoms): 1,240 to 2,144 s each on 32 vCPUs (AMD EPYC, Intel Xeon)."]}